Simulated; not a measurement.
{"formula": "Ho5Ge3C", "space_group": "P6_3/mcm", "property": "surface energy and work function", "of": {"face": "(1 0 -1 1)", "terminations": ["Ho, with HoGe at 0.65 Å beneath it as cut", "C, with Ho at 0.14 Å beneath it as cut"]}, "method": {"name": "r²SCAN on a slab", "program": "our DFT code", "known_error": "In our r²SCAN tests, work functions were 0.2 eV too low on average and up to 0.7 (37 faces of 16 crystals), and five elements' mean surface energies within 21% of measurement; compounds' are untested."}, "notes": ["The surface stress is rough: in our test on one face of a metal, it went from 0.8 to 1.9 N/m with the mesh and the thickness.", "The cut breaks 22.0 Ho–Ge (2.99 to 3.60 Å), 9.8 Ho–Ho (3.22 to 3.72 Å) and 3.7 Ho–C (2.45 Å) bonds per nm², for the two new faces together.", "The slab's two sides differ, so its energy and stress are their means, and any pair of numbers is in the order of the terminations.", "The slab is bare and stoichiometric. A learned potential (PET-OMat) chose its cut and starting positions, from which r²SCAN relaxed it, with its middle held. A reconstruction may have been missed, and no other thickness was tried.", "The remaining notes are on the crystal's structure and ground state.", "Ho is calculated as trivalent, with its 4f electrons held in the core, so their moment and levels are left out. Its PAW file is pslibrary's, regenerated with an added f projector that was set by agreement with VASP."], "caution": "Some of these results are doubtful; see the notes after them.", "structure": {"cell": {"a": 8.404, "c": 6.45}, "sites": [["Ho", "4d", "1/3", "2/3", 0], ["Ho", "6g", 0.2201, 0, 0.25], ["Ge", "6g", 0.5895, 0, 0.25], ["C", "2b", 0, 0, 0]], "relaxed_in": "r²SCAN", "starting_structure": "a calculated one from the Materials Project", "slab": {"atoms": 54, "thickness_A": 14.5, "surface_cell": {"a": 8.4, "b": 10.59, "gamma": 66.6}}}, "values": {"mean_surface_energy_J_per_m2": 1.23, "work_function_eV": [2.99, 2.61], "mean_tensile_surface_stress_averaged_over_directions_N_per_m": 0.8, "outer_atoms_move_out_from_slab_middle_A": [{"Ho": -0.26}, {"C": -1.42}]}, "ground_state": {"method": "r²SCAN", "program": "our DFT code", "energy_above_hull_meV_per_atom": 14, "magnetic_order_without_4f_moments": "none"}, "notes_on_the_results": {"notes": ["Relaxing forms new C–C bonds of 1.33 Å.", "It moves C atoms by up to 2.7 Å, so the values are of a face that has rearranged, and may no longer end as it was cut.", "Another cut of this face gives 1.17 J/m²."]}, "run_times": {"this_property": ["The learned potential PET-OMat, first guess at the structure, which DFT may not use (18 atoms): 9 s on 4 vCPUs (Intel Xeon).", "The learned potential PET-OMat, screening and relaxations of candidate slabs, 3 runs (at most 112 atoms): from 1.9 min (1 face) to 5.2 min (12 faces) on 16 vCPUs (Intel Xeon), summing to 9.0 min.", "Our DFT code, r²SCAN relaxation in a fixed cell, 4 runs (cell with vacuum): from 54 s (36 atoms, 30 k-points, 6 steps) to 5.9 min (108 atoms, 12 k-points, 6 steps) on 16 vCPUs, summing to 14 min.", "Our DFT code, r²SCAN single point, 8 runs: from 27 s (18 atoms, 567 k-points) to 8.3 min (108 atoms, 24 k-points, cell with vacuum) on 16 vCPUs, summing to 22 min.", "Together these used 12 vCPU-hours.", "These runs were for 4 cuts of its faces together."]}}